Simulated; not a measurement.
{"formula": "DyNbO4", "space_group": "I4_1/a", "property": "point defect", "of": {"defect": "interstitial Dy"}, "method": {"name": "r²SCAN supercell at one k-point, searched from several starting structures in PBEsol, corrected for its size, and set against HSE06's band edges, with the 4f electrons of Dy held in the core, as many as Dy³⁺ has", "program": "VASP 6.6.1, with our DFT code for the band edges and the permittivity, and pydefect 0.10.1 for the correction", "known_error": "This sort of defect wasn't checked systematically, but donors' levels deeper than 0.1 eV were 0.4 eV from measured ones on average, and anion vacancies' 0.6 eV; any level at which the 4f shell of Dy gains or loses an electron is missing, and so is any charge that needs one; formation energies were 0.5 eV off for Schottky and Frenkel pairs, nearly all in halides, and a like calculation of neutral oxygen vacancies was 0.8 eV off."}, "notes": ["Charges from +3 to −1 were calculated, in a supercell of 60 atoms whose images lie 9.9 Å apart. There, at one mean-value k-point, away from Γ, VASP relaxed 15 defect structures with PBEsol, and then, with r²SCAN, the best at each charge that the defect held. A relaxation stops, often at its first step in the second functional, once it is predicted to gain under 4 meV more in the first or 8 meV in the second, and that gain is counted. One that runs out of steps may have up to 50 meV left. The size correction (after Kumagai and Oba) uses a static permittivity of 14 to 21 by axis.", "Aligned by the mean electrostatic potential, HSE06's valence-band top lies 0.70 eV below r²SCAN's, and its conduction-band bottom 0.45 eV above r²SCAN's, whose gap is 4.31 eV with the supercell's settings. The 4f electrons of Dy are held in the core, so any band edge, level or trapping that they would bring is left out. Unless it is said below, a deep level stays put while those edges move, so its depth changes by that edge's shift.", "The remaining notes are on the crystal's structure and ground state.", "Dy is calculated as trivalent, with its 4f electrons held in the core, so their moment and levels are left out. Its PAW file is pslibrary's, regenerated with an added f projector that was set by agreement with VASP.", "The gap in r²SCAN is usually too narrow, but the 4f levels that are left out, above all Pr's and Tb's, can really lie inside a wide gap, and make the real one narrower still."], "caution": "Some of these results are doubtful; see the notes after them.", "values": {"host_band_gap_eV": 5.46, "stable_charges": [3, 2, 1, 0, -1], "transition_levels": [{"charges": "+3/+2", "above_valence_band_eV": 3.36, "below_conduction_band_eV": 2.1}, {"charges": "+2/+1", "above_valence_band_eV": 3.74, "below_conduction_band_eV": 1.72}, {"charges": "+1/0", "above_valence_band_eV": 4.14, "below_conduction_band_eV": 1.32}, {"charges": "0/-1", "above_valence_band_eV": 4.95, "below_conduction_band_eV": 0.51}], "formation_energy_with_fermi_level_at_valence_band_top_eV": {"+3": -5.62, "+2": -2.26, "+1": 1.49, "0": 5.63, "-1": 10.57}, "formation_energy_with_fermi_level_in_mid_gap_eV": 2.57, "growth_for_these_energies": {"favours_the_defect": "most", "chemical_potentials_from_elements_at_0_K_eV": {"Dy": -3.14}, "in_equilibrium_with": ["elemental Nb", "solid Dy₁₁Nb₃O₂₄ (structure by analogy)"]}, "opposite_growth": {"chemical_potentials_from_elements_at_0_K_eV": {"Dy": -9.14}, "in_equilibrium_with": ["O₂ gas at 1000 K and 1 bar", "solid Nb₂O₅ from the Materials Project"], "adds_to_formation_energy_eV": 6.0}, "unpaired_electrons_outside_4f_shells": {"+3": 0, "+2": 1, "+1": 2, "0": 1, "-1": 0}, "capture_of_a_carrier": {"charge_before": 2, "captures": "hole", "zero_phonon_line_eV": 3.36, "relaxation_energy_eV": 0.91, "mean_phonon_energy_meV": 65, "huang_rhys_factor": 14.0, "classical_barrier_to_nonradiative_capture_eV": 1.65, "emission_peak_if_radiative_eV": 2.45, "emission_width_at_300_K_eV": 0.62}}, "structure": {"origin_choice": 2, "cell": {"a": 5.191, "c": 10.965}, "sites": [["Dy", "4a", 0, 0.25, 0.125], ["Nb", "4b", 0, 0.25, 0.625], ["O", "16f", 0.1778, 0.0003, 0.2852]], "relaxed_in": "r²SCAN", "starting_structure": "a calculated one from the Materials Project"}, "ground_state": {"method": "r²SCAN", "program": "our DFT code", "energy_above_hull_meV_per_atom": 0, "magnetic_order_without_4f_moments": "none"}, "notes_on_the_results": {"notes": ["At a charge of +3, it has 6 O at 2.15 to 2.22 Å. At a charge of +2, with one unpaired electron and 70% of the atoms' spin on one Nb, it has 6 O at 2.19 to 2.22 Å. At a charge of +1, with two unpaired electrons and 74% of the atoms' spin on two Nb, it has 6 O at 2.18 to 2.30 Å. At a charge of 0, with one unpaired electron and 84% of the atoms' spin on three Nb, it has 8 O at 2.25 to 2.65 Å. At a charge of −1, it has 8 O at 2.27 to 2.68 Å and 1 Nb at 2.75 Å.", "From its element at 0 K, whatever else that would form, it costs 3.14 eV less.", "At a charge of +2 the defect can capture a hole from the valence-band top, which frees 3.36 eV. The atoms then move, by 2.5 amu^½ Å in mass-weighted distance, and give 0.91 eV to phonons, so the emission peaks at 2.45 eV. Of that relaxation, 0.28 eV is the correction for the cell's size, mostly for the ions' polarisation beyond it. The motion and its forces are only those within the cell. By the forces that set off that motion, the phonons' mean energy is 65 meV, and so the Huang–Rhys factor is 14. That makes the band 0.57 eV wide at half its height in the cold, and 0.62 eV at 300 K. The two states' parabolas cross 1.6 eV up, which is the classical barrier to capture without light. Any error in HSE06's gap passes into these energies. Stiff modes rule the phonons' mean energy, so the Huang–Rhys factor is a lower bound. This isn't the light of a transition within Dy's own d or f shells, which wasn't calculated. The hole is taken from its band's edge, though by this method it first traps itself in this crystal, by 0.39 eV, which would lower the zero-phonon line by as much. In our tests in GaN, this method's emission peaks were 0.15 to 0.9 eV too low.", "O₂ is taken as no richer than at 1000 K and 1 bar, and all else is at 0 K. With the Fermi level less than 1.87 eV above the valence-band top its energy is below zero, so it would form until it had pushed the Fermi level back.", "The size correction reaches 1.7 eV, so the energy at a charge of +3 is less sure. By this method, the last electron at a charge of −1 is bound hardly more deeply, if at all, than one that traps itself in the perfect crystal, which gains 0.70 eV with its self-interaction avoided. So it may belong or pass to the host, and that charge may not be stable. Each charge's spin was chosen at a k-point that splits degenerate levels, and in PBEsol unless another came close there, so a higher one may be the true one. Only its likeliest places were calculated, so a lower one may have been missed. Only the nearest neighbours are listed, so longer bonds may be left out. In such a compound of Nb, HSE06's gap may be too wide as well as too narrow, and the levels' depths err with it. The edges' error also passes into the formation energies of charged states, and of those with a shallow or localised carrier.", "Another form of this crystal is 3 meV per atom lower, so this one may be unstable to a distortion that this supercell can't hold."]}, "run_times": {"this_property": ["Our DFT code, r²SCAN single point (12 atoms, 75 k-points): 5 s on 4 vCPUs (Intel Xeon).", "Our DFT code, HSE06 single point with band energies (12 atoms, 32 k-points, bands at 3 k-points): 28 s on 16 vCPUs (AMD EPYC).", "Our DFT code, r²SCAN single point with band energies (12 atoms, 128 k-points, bands at 4 k-points): 5 s on 4 vCPUs (Intel Xeon).", "Our DFT code, r²SCAN DFPT Γ-point phonons, permittivity and Born charges with their ground state (12 atoms, 75 k-points): 5.8 min on 4 vCPUs (Intel Xeon 6975P-C).", "pydefect, finite-size charge corrections, 20 runs: 2 to 3 s each on 4 vCPUs (AMD EPYC), summing to 41 s.", "Its runs, timed or not, include those on the perfect crystal, and any on an element, but not those behind its hull of competing phases."]}}